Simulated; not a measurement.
{"formula": "Ag2HgGeTe3S", "space_group": "Cm", "property": "spin–orbit splittings at the band edges", "method": {"name": "r²SCAN with spin–orbit coupling", "program": "dft", "known_error": "In our tests on 11 semiconductors with no atom heavier than tellurium, r²SCAN's split-off energies were typically 5% under the measured ones (in Carrier and Wei, arXiv:cond-mat/0403409), while its gaps are usually too narrow, and its spin splittings have had only one test against measurement (Sakano et al., arXiv:1205.3005)."}, "notes": ["The bands, and so the gap, were made self-consistent with spin–orbit coupling, with no atom moved.", "Coordinates of k are in the reciprocal axes of the conventional cell.", "The remaining notes are on the crystal's structure and ground state.", "The ground state's two gaps alone don't show whether spin–orbit coupling has inverted the bands.", "r²SCAN+rVV10 puts Cu's and Ag's filled d levels too high, so such a compound's gap is typically 0.6 to 1.1 eV too narrow, and can close."], "caution": "Some of these results are doubtful; see the notes after them.", "structure": {"cell": {"a": 8.753, "b": 8.765, "c": 7.413, "beta": 125.43}, "sites": [["Ag", "4b", 0, 0.217, 0], ["Hg", "2a", 0.4256, 0, 0.5103], ["Ge", "2a", 0.9636, 0, 0.5453], ["Te", "2a", 0.3332, 0, 0.8138], ["Te", "4b", 0.3771, 0.2689, 0.2792], ["S", "2a", 0.8436, 0, 0.7389]], "relaxed_in": "r²SCAN+rVV10", "starting_structure": "a calculated one from the Open Quantum Materials Database"}, "values": {"r²SCAN_gap_without_the_coupling_eV": 0.36, "r²SCAN_gap_with_the_coupling_eV": 0.26, "valence_top_at": "near k = (0.01, 0.02, 0)", "conduction_bottom_at": "near k = (0.03, 0.01, 0)", "valence_spin_splitting_meV": 17, "valence_spin_splitting_coefficient_α_eV_Å": 0.76, "conduction_spin_splitting_meV": 62, "conduction_spin_splitting_coefficient_α_eV_Å": 1.6}, "ground_state": {"method": "r²SCAN+rVV10", "program": "dft", "energy_above_hull_meV_per_atom": 37, "magnetic_order": "none"}, "notes_on_the_results": {"notes": ["In so narrow a gap the coupling may have inverted the bands, which this calculation doesn't check.", "r²SCAN's gap with the coupling, 0.26 eV, is well under HSE06's with spin–orbit coupling, 0.60, which can make the spin splittings many times too large.", "Without the coupling, neither edge is a threefold level that lies clear of the other bands, so no split-off energy is given.", "Spins at the valence edge: the band's two branches lie 17 meV apart. The edge lies 0.012 Å⁻¹ from Γ, where time reversal makes them meet, and 2.6 meV higher than the band there. Near Γ they part by 2αk, with a linear coefficient α of 0.76 eV Å along [0 1 0], 0.15 roughly along [0 0 1], and next to nothing at right angles to both. The spins keep mostly to one axis, along [2 0 −3]. Their component along it makes up 100% of their squared length, with each direction of k weighted by its splitting squared. By the same measure, Rashba's pattern makes up 55%. But the spin–orbit field that splits the branches keeps less to one axis than the spins do, since they follow it more fully along some axes than along others. The field's share, which is the largest α² over the sum of α² along α's three principal axes, is 96%, and counts as the overall share.", "Spins at the conduction edge: the band's two branches lie 62 meV apart. The edge lies 0.023 Å⁻¹ from Γ, where time reversal makes them meet, and 16 meV lower than the band there. Near Γ they part by 2αk, with a linear coefficient α of 1.65 eV Å along [0 1 0], 1.50 roughly along [1 0 1], and next to nothing at right angles to both. The spins circle round the point at right angles to k, in Rashba's pattern. Their component along any one axis makes up at most 53% of their squared length, with each direction of k weighted by its splitting squared. By the same measure, Rashba's pattern makes up 97%."]}, "run_times": {"this_property": ["r²SCAN single point, 2 runs (8 atoms): 8 s (36 k-points) and 23 s (180 k-points) on 4 vCPUs (AMD EPYC).", "r²SCAN single point with band energies (8 atoms, 100 k-points, bands at 171 k-points): 14 s on 16 vCPUs (AMD EPYC).", "r²SCAN single point with band energies (8 atoms, 100 k-points, bands at 23 k-points): 23 s on 4 vCPUs (AMD EPYC).", "r²SCAN+SOC single point with band energies (8 atoms, 75 k-points, with a search for the band edges over many further k-points): 56 s on 16 vCPUs (AMD EPYC).", "Together these used 22 vCPU-minutes."]}}